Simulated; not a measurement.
{"formula": "CrZrF6", "space_group": "I4/mmm", "property": "magnetocrystalline anisotropy and orbital moments", "method": {"name": "r²SCAN with spin–orbit coupling, in the projected form, by second variation", "program": "dft", "known_error": "Our tests hardly cover such a crystal, and so don't give its error. r²SCAN has no unique form for spins that can tilt. On 60 random magnets with small cells, in the DFT code but with older PAW data and coarser k-meshes, the spin–orbit part in its multicollinear form, which we trust less, differed from the projected form's by a median of 21%, and had the other sign for 6. In the projected form, second variation came within 10% of self-consistent runs for 56 of the 58 of those that had both."}, "notes": ["These values belong to the calculated collinear order, which may well not be the real one, and another order would have others.", "Spin–orbit coupling is added to the collinear state by second variation. In r²SCAN the spin moments within atomic spheres are Cr ±3.15 μB. This calculation leaves out the U, so its moments and gap differ from the ground state's. Without spin–orbit coupling, and on a rough k-mesh, the gap is about 1.2 eV.", "None of the insulators with first-row d³ or high-spin d⁵ ions that we set against measurement had a measured anisotropy over 0.3 meV per magnetic atom. Where the calculated one was larger, PBE and r²SCAN have differed by as much as a factor of two or three.", "The anisotropy is for 0 K, and includes the dipolar energy. We haven't tested the orbital moments against measurements.", "The remaining notes are on the crystal's structure and ground state.", "In our tests on five chlorides and bromides, the gap in r²SCAN with a U was up to 1.5 eV too narrow. We have tested no fluoride, whose gap may be several eV too narrow.", "r²SCAN+U can choose the wrong magnetic order, or give one to a crystal that really has none."], "caution": "Some of these results are doubtful; see the notes after them.", "structure": {"cell": {"a": 5.701, "c": 8.592}, "sites": [["Cr", "2a", 0, 0, 0], ["Zr", "2b", 0, 0, 0.5], ["F", "4e", 0, 0, 0.2689], ["F", "8h", 0.2484, 0.2484, 0]], "relaxed_in": "r²SCAN+U (U = 1 eV on Cr)", "starting_structure": "a calculated one from the Materials Project"}, "values": {"anisotropy_constant_MJ_per_m3": 0.6, "anisotropy_energy_meV_per_magnetic_atom": 0.52, "easy_axis": "c", "hard_axis": "[1 −1 0]", "direction_is_clear_of_the_known_error": null, "orbital_moments_μB": {"spins along c": {"Cr": -0.038}, "spins along [110]": {"Cr": -0.011}}}, "ground_state": {"method": "r²SCAN+U", "program": "dft", "energy_above_hull_meV_per_atom": 37, "magnetic_order": "antiferromagnetic"}, "notes_on_the_results": {"notes": ["In the calculated order, spins are opposed in all of the Cr–Cr pairs at 5.70 Å and in half at 5.89 Å. The real crystal's pattern can be another.", "These values may be far off, even in sign, since it is an insulator whose Cr has 4 of one spin's d orbitals, and none of the other's, over 80% full.", "The easiest direction comes out as c. Spins along [110] cost 0.52 meV per magnetic atom more, and along [1 −1 0], the hardest, 0.54. The barrier between the first two is K = 0.60 MJ/m³. The order has less symmetry than the crystal, and this is for the domain whose spins are reversed by the shortest step along [1 −1 1] and kept by that along [111].", "In meV per magnetic atom, the energy along [110] less that along c is made of +0.52 from spin–orbit coupling in second variation and +0.00 from the dipolar fields between the atoms (without a sample's shape). Half the change in each element's spin–orbit energy is Cr +0.51, Zr +0.03, F −0.01. That splits what two elements cause together equally between them, and would add up to the first part if second order were exact.", "Orbital moments are means over a site's atoms, projected on orthogonalised (Löwdin) atomic orbitals, in second variation, and positive where parallel to the atom's spin.", "The dipolar part is summed over the spin density of the run without spin–orbit coupling. It leaves out each atom's field on itself, taking an atom to be all the points that lie nearest to it. With touching spheres as the atoms, it would be +0.02 meV per magnetic atom, in place of +0.00.", "In its projected form, r²SCAN sees the spin density only along the direction that is being tested, so a tilt of the spins away from that direction has no exchange field.", "The finest k-mesh has 256 points, with a smearing of 0.05 eV. The directions are compared by their free energies at that smearing. The PAW data and the cutoff, of 627 eV, are the defaults of the DFT code.", "The remaining notes are on the crystal's structure and ground state.", "The lowest calculated mixture of competing phases rests on the fitted energy of Cr, with which that metal's compounds are usually off by 0.1 eV for each of its atoms, and seldom by over 0.3. Alloys and other metal-rich compounds of Cr are left out in r²SCAN+U, and one of them might lower the mixture."]}, "run_times": {"this_property": ["r²SCAN single point (16 atoms, 32 k-points, spin-polarised): 14 s on 4 vCPUs (Intel Xeon).", "NumPy and SciPy, dipolar sum over the spin density: 10 s on 4 vCPUs (Intel Xeon).", "r²SCAN single point with force-theorem magnetic anisotropy, continued from the converged state, 2 runs (16 atoms, 32 k-points, spin-polarised): 60 s and 2.2 min (256-point k-mesh for the non-self-consistent bands) on 4 vCPUs (Intel Xeon).", "Together these used 14 vCPU-minutes."]}}